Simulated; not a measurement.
{"formula": "Sc4PtGa3", "space_group": "Pmm2", "property": "orbital make-up of the electronic states", "method": {"name": "r²SCAN, with Löwdin's projections of the states", "program": "our DFT code", "known_error": "In our tests on 61 crystals, our DFT code and VASP agreed within 0.05 eV on a centre and 1 point on a share nine times in ten, but another choice of orbitals often changes a share by 10 to 60% of itself, and typically moves a centre by 0.1 eV, or by 0.3 for an early metal's d and 0.7 for a metal's p."}, "notes": ["Our DFT code projects the states on free atoms' orbitals, made orthogonal by Löwdin's method, and our own script averages over energy, so counts and shares are approximate.", "A shell's centre is the mean energy of the middle 80% of its filled states, over all its element's atoms, and its marks are the means around their 10% and 90% points. Its count includes its share of the bonds, so a formally empty shell has one too.", "Energies are from the Fermi level, and states are counted down to −12 eV, or −17 for Sc 3d, Ga 4s and Ga 4p. A shell may have gaps between its marks, so its centre is a mean and needn't be a level. Weight in a distant band can pull a mark far out, and the centre too.", "Densities of states are of both spins, and are converged to about 5%, except beside narrow peaks and in dips. Those at the Fermi level are averaged over about 0.1 eV, so beside a steep edge they take in its tail.", "The rest of the states lies in shells that aren't named, such as most elements' outer s, or in no orbital, as between the atoms. Most metals' empty p shells aren't projected on, so their neighbours' counts and shares take in part of that weight.", "The d shell of Sc is wide enough to take in part of the neighbours' states, so its weight in the filled states and at the Fermi level can be too high.", "These states are calculated without spin–orbit coupling, which would split Pt 5d."], "values": {"filled_shells": {"Sc 3d": {"electrons_per_atom": 1.8, "centre_eV": -1.79, "lower_mark_eV": -5.2, "upper_mark_eV": -0.2}, "Pt 5d": {"electrons_per_atom": 8.9, "centre_eV": -3.76, "lower_mark_eV": -4.5, "upper_mark_eV": -2.6}, "Ga 4s": {"electrons_per_atom": 1.2, "centre_eV": -6.56, "lower_mark_eV": -8.6, "upper_mark_eV": -2.9}, "Ga 4p": {"electrons_per_atom": 2.6, "centre_eV": -2.42, "lower_mark_eV": -6.0, "upper_mark_eV": -0.6}}, "states_at_the_fermi_level_per_eV_per_atom": 0.57, "mean_states_per_eV_per_atom_in_ranges_from_the_fermi_level": {"−1.5 to 0 eV": 0.61, "−0.3 to 0 eV": 0.6, "0 to 0.3 eV": 0.62, "0 to 1.5 eV": 0.76}, "shares_at_the_fermi_level_percent": {"Sc 3d": 68, "Ga 4p": 19, "Pt 5d": 3, "Ga 4s": 1, "the rest": 10}, "states_at_the_fermi_level_per_eV_per_atom_of_its_element": {"Sc 3d": 0.77, "Pt 5d": 0.12, "Ga 4s": 0.016, "Ga 4p": 0.28}}, "structure": {"cell": {"a": 3.542, "b": 4.175, "c": 10.446}, "sites": [["Sc", "1a", 0, 0, 0], ["Sc", "1b", 0, 0.5, 0.3064], ["Sc", "1c", 0.5, 0, 0.5221], ["Sc", "1d", 0.5, 0.5, 0.7984], ["Pt", "1a", 0, 0, 0.7379], ["Ga", "1b", 0, 0.5, 0.5732], ["Ga", "1c", 0.5, 0, 0.2335], ["Ga", "1d", 0.5, 0.5, 0.0802]], "relaxed_in": "r²SCAN", "starting_structure": "a calculated one from the Open Quantum Materials Database"}, "ground_state": {"method": "r²SCAN", "program": "our DFT code", "energy_above_hull_meV_per_atom": 20, "magnetic_order": "none"}, "notes_on_the_results": {"notes": ["Within 1.5 eV of the Fermi level the density of states, per eV and atom and averaged over about 0.1 eV, is highest (1.00) at +1.05 eV. Within 1.5 eV of the Fermi level it is lowest (0.42) at −1.30 eV."]}, "run_times": {"this_property": ["Our DFT code, r²SCAN single point with density of states (8 atoms, 360 k-points, 2,128-point k-mesh for the density of states): 36 s on 16 vCPUs (AMD EPYC)."]}}